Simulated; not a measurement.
{"formula": "Rb2CaCdBr6", "space_group": "P2_1/c", "property": "orbital make-up of the electronic states", "method": {"name": "r²SCAN+rVV10, with Löwdin's projections of the states", "program": "our DFT code", "known_error": "In our tests on 61 crystals, our DFT code and VASP agreed within 0.05 eV on a centre and 1 point on a share nine times in ten, but another choice of orbitals often changes a share by 10 to 60% of itself, and typically moves a centre by 0.1 eV, or by 0.3 for an early metal's d and 0.7 for a metal's p."}, "notes": ["Our DFT code projects the states on free atoms' orbitals, made orthogonal by Löwdin's method, and our own script averages over energy, so counts and shares are approximate.", "A shell's centre is the mean energy of the middle 80% of its filled states, over all its element's atoms, and its marks are the means around their 10% and 90% points. Its count includes its share of the bonds, so a formally empty shell has one too.", "In our tests against measurement (in arXiv:1505.05245 and arXiv:2007.11150), r²SCAN put the d states of Zn and Cd 1.6 to 3.2 eV too high.", "Energies are from the valence-band top, and states are counted down to −17 eV. A shell may have gaps between its marks, so its centre is a mean and needn't be a level. Weight in a distant band can pull a mark far out, and the centre too.", "The shares of the highest filled and the lowest empty state are means over any states that are degenerate with them. Those within 0.3 eV can differ, since a flatter band nearby can outweigh that state.", "The empty d shell of Ca is projected on for the shares, and not for the counts.", "The d shell of Ca is wide enough to take in part of the neighbours' states, so its weight in the filled states can be too high.", "These states are calculated without spin–orbit coupling, which would split Br 4p and Rb 4p.", "The remaining notes are on the crystal's structure and ground state.", "The gap of a halide in r²SCAN+rVV10 is typically 25 to 35% too narrow, by our tests."], "caution": "Some of these results are doubtful; see the notes after them.", "values": {"filled_shells": {"Rb 4p": {"electrons_per_atom": 6.0, "centre_eV": -8.78, "lower_mark_eV": -8.8, "upper_mark_eV": -8.7}, "Cd 4d": {"electrons_per_atom": 10.0, "centre_eV": -6.87, "lower_mark_eV": -7.0, "upper_mark_eV": -6.8}, "Br 4p": {"electrons_per_atom": 5.7, "centre_eV": -0.91, "lower_mark_eV": -2.3, "upper_mark_eV": -0.2}}, "shares_within_0.3_eV_of_the_valence_band_top_percent": {"Br 4p": 98, "Cd 4d": 1, "the rest": 1}, "shares_within_0.3_eV_of_the_conduction_band_bottom_percent": {"Br 4p": 17, "Ca 3d": 1, "the rest": 82}, "shares_of_the_highest_filled_state_percent": {"Br 4p": 98, "Ca 3d": 1, "the rest": 1}, "shares_of_the_lowest_empty_state_percent": {"Br 4p": 13, "the rest": 87}}, "structure": {"cell": {"a": 7.579, "b": 7.88, "c": 13.331, "beta": 124.41}, "sites": [["Rb", "4e", 0.2729, 0.068, 0.7511], ["Ca", "2a", 0, 0, 0], ["Cd", "2d", 0.5, 0, 0.5], ["Br", "4e", 0.1786, 0.0062, 0.2546], ["Br", "4e", 0.2385, 0.6949, 0.0378], ["Br", "4e", 0.3458, 0.204, 0.0378]], "relaxed_in": "r²SCAN+rVV10", "starting_structure": "a calculated one from the Alexandria database"}, "ground_state": {"method": "r²SCAN+rVV10", "program": "our DFT code", "energy_above_hull_meV_per_atom": 20, "magnetic_order": "none"}, "notes_on_the_results": {"notes": ["The highest energy at which Rb 4p holds most of the states is −8.71 eV, and the next band begins 1.70 eV above that.", "The rest of the states lies in shells that aren't named, such as most elements' outer s, or in no orbital, as between the atoms. At the conduction-band bottom it is so large that the named shells are a poor description. Most metals' empty p shells aren't projected on, so their neighbours' counts and shares take in part of that weight."]}, "run_times": {"this_property": ["Our DFT code, r²SCAN+rVV10 single point with density of states, 2 runs (20 atoms, 48 k-points, 280-point k-mesh for the density of states): 88 s to 1.7 min each on 16 vCPUs (Intel Xeon).", "Of these, the runs added for the analysis of the shells (methods run: r²SCAN+rVV10) used 27 vCPU-minutes.", "Of these, the runs added for the analysis of the band edges (methods run: r²SCAN+rVV10) used 23 vCPU-minutes.", "A calculation may also rest on runs that weren't added for it."]}}